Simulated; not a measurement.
{"formula": "CaCuAs", "space_group": "P6_3/mmc", "property": "point defect", "of": {"defect": "Cu on Ca's site"}, "method": {"name": "r²SCAN supercell at one k-point, searched from several starting structures in PBEsol, corrected for its size, and set against HSE06's band edges", "program": "VASP 6.6.1, with our DFT code for the band edges and the permittivity, and pydefect 0.10.1 for the correction"}, "notes": ["Charges from +1 to −3 were calculated, in a supercell of 48 atoms whose images lie 10.7 Å apart. There, at one mean-value k-point, away from Γ, VASP relaxed 17 defect structures with PBEsol, and then, with r²SCAN, the best at each charge that the defect held. A relaxation stops, often at its first step in the second functional, once it is predicted to gain under 4 meV more in the first or 8 meV in the second, and that gain is counted. One that runs out of steps may have up to 50 meV left. The size correction (after Kumagai and Oba) uses a static permittivity of 20 to 22 by axis.", "Where Cu has a partly filled d or f shell, its levels are less sure, since r²SCAN misplaces such a shell."], "caution": "Some of these results are doubtful; see the notes after them.", "structure": {"cell": {"a": 4.158, "c": 7.945}, "sites": [["Ca", "2a", 0, 0, 0], ["Cu", "2c", "1/3", "2/3", 0.25], ["As", "2d", "1/3", "2/3", 0.75]], "relaxed_in": "r²SCAN", "starting_structure": "a calculated one from the Materials Project"}, "values": {"host_band_gap_eV": 0.52, "stable_charges": [0, -1], "transition_levels": [{"charges": "0/-1", "above_valence_band_eV": 0.01, "below_conduction_band_eV": 0.51, "kind": "shallow acceptor"}], "formation_energy_with_fermi_level_at_valence_band_top_eV": {"0": 0.67, "-1": 0.68}, "formation_energy_with_fermi_level_in_mid_gap_eV": 0.42, "growth_for_these_energies": {"favours_the_defect": "most", "chemical_potentials_from_elements_at_0_K_eV": {"Cu": -0.01, "Ca": -2.75}, "in_equilibrium_with": ["solid Ca₂Cu₃As₄ from our own calculations", "solid CaCu₄As₂ (structure by analogy)"]}, "opposite_growth": {"chemical_potentials_from_elements_at_0_K_eV": {"Cu": 0.0, "Ca": -1.2}, "in_equilibrium_with": ["elemental Cu", "solid Ca₃As₂ from our own calculations"], "adds_to_formation_energy_eV": 1.53}}, "ground_state": {"method": "r²SCAN", "program": "our DFT code", "energy_above_hull_meV_per_atom": 0, "magnetic_order": "none"}, "notes_on_the_results": {"notes": ["Aligned by the mean electrostatic potential, HSE06's valence-band top lies 0.27 eV below r²SCAN's, and its conduction-band bottom 0.12 eV above r²SCAN's, whose gap is 0.13 eV with the supercell's settings. Unless it is said below, a deep level stays put while those edges move, so its depth changes by that edge's shift.", "The level (0/−1) is shallow: no deeper state of its hole was found by a search that began in PBEsol, and a hydrogen-like model with a calculated band mass of 0.2 free-electron masses binds it by under 0.01 eV.", "At a charge of −1, it has 2 As at 2.45 Å, 4 Cu at 2.49 to 3.31 Å and 5 Ca at 3.00 to 4.13 Å, where Ca had 6 Cu at 3.12 Å, 6 As at 3.12 Å and 8 Ca at 3.97 to 4.16 Å (of which 3 Ca are now 4.84 to 5.33 Å away, 2 Cu are now 3.98 Å away and 4 As are now 3.36 to 4.09 Å away), and lies 1.2 Å off the site.", "With so narrow a gap in r²SCAN the bands are far from parabolic, so the band mass is rough, and so is a shallow level's depth. Only the nearest neighbours are listed, so longer bonds may be left out.", "The remaining notes are on the crystal's structure and ground state.", "In r²SCAN, a gap as narrow as this crystal's is often half the real one, or less."], "on_the_method": {"known_error": "This sort of defect wasn't checked systematically, but donors' levels deeper than 0.1 eV were 0.4 eV from measured ones on average, and anion vacancies' 0.6 eV; formation energies were 0.5 eV off for Schottky and Frenkel pairs, nearly all in halides, and a like calculation of neutral oxygen vacancies was 0.8 eV off."}}, "run_times": {"this_property": ["Our DFT code, r²SCAN single point (6 atoms, 108 k-points): 4 s on 4 vCPUs (AMD EPYC).", "Our DFT code, HSE06 single point with band energies (6 atoms, 196 k-points, bands at 2 k-points): 40 s on 16 vCPUs (AMD EPYC).", "Our DFT code, r²SCAN single point with band energies (6 atoms, 196 k-points, bands at 4 k-points): 6 s on 4 vCPUs (AMD EPYC).", "Our DFT code, r²SCAN DFPT Γ-point phonons, permittivity and Born charges with their ground state (6 atoms, 256 k-points, further k-points of its own for the field's response): 41 s on 16 vCPUs (AMD EPYC).", "pydefect, finite-size charge corrections, 15 runs: 2 to 3 s each on 4 vCPUs, summing to 41 s.", "Its runs, timed or not, include those on the perfect crystal, and any on an element, but not those behind its hull of competing phases."]}}